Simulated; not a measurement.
{"formula": "Sr2RhZn3", "space_group": "Pmm2", "property": "electric field gradients and quadrupole couplings", "method": {"name": "r²SCAN", "program": "dft", "known_error": "In our tests on 74 crystals, 83 quadrupole couplings of various elements lay typically 10% from the measured ones, and within 25% four times in five, though small ones can be far off."}, "notes": ["The gradients are for atoms at rest. Vzz is the tensor's principal value of largest size. A coupling is the size of eQVzz/h, for the isotope's tabulated quadrupole moment Q (Stone, IAEA, INDC(NDS)-0833, 2021). A site's number counts its element's sites in the structure's order."], "caution": "Some of these results are doubtful; see the notes after them.", "values": {"sites": {"Sr1": {"Vzz_1e21_V_per_m2": -2.89, "asymmetry": 0.77, "isotope": "87Sr", "quadrupole_coupling_size_MHz": 21.3, "highest_NQR_line_MHz": 3.37}, "Sr2": {"Vzz_1e21_V_per_m2": -4.24, "asymmetry": 0.5, "isotope": "87Sr", "quadrupole_coupling_size_MHz": 31.3, "highest_NQR_line_MHz": 5.11}, "Rh": {"Vzz_1e21_V_per_m2": 2.46, "asymmetry": 0.5}, "Zn1": {"Vzz_1e21_V_per_m2": 7.11, "asymmetry": 0.77, "Vzz_axis": "along a", "isotope": "67Zn", "quadrupole_coupling_size_MHz": 21.0, "highest_NQR_line_MHz": 5.76}, "Zn2": {"Vzz_1e21_V_per_m2": 7.18, "asymmetry": 0.49, "Vzz_axis": "along a", "isotope": "67Zn", "quadrupole_coupling_size_MHz": 21.2, "highest_NQR_line_MHz": 6.09}, "Zn3": {"Vzz_1e21_V_per_m2": 3.86, "asymmetry": 0.01, "Vzz_axis": "along a", "isotope": "67Zn", "quadrupole_coupling_size_MHz": 11.4, "highest_NQR_line_MHz": 3.42}}}, "structure": {"cell": {"a": 4.409, "b": 4.314, "c": 7.618}, "sites": [["Sr", "1a", 0, 0, 0], ["Sr", "1b", 0, 0.5, 0.4644], ["Rh", "1c", 0.5, 0, 0.3127], ["Zn", "1c", 0.5, 0, 0.6371], ["Zn", "1d", 0.5, 0.5, 0.1517], ["Zn", "1d", 0.5, 0.5, 0.8146]], "relaxed_in": "r²SCAN", "starting_structure": "a calculated one from the Alexandria database"}, "ground_state": {"method": "r²SCAN", "program": "dft", "energy_above_hull_meV_per_atom": 38, "magnetic_order": "none"}, "notes_on_the_results": {"notes": ["At Sr1, Sr2 and Rh, a coarser mesh of k-points may change the gradient by up to a quarter, or by 0.04 × 10²¹ V/m² where it is small."]}, "run_times": {"this_property": ["r²SCAN single point with electric field gradients (6 atoms, 2,704 k-points): 24 s on 16 vCPUs (AMD EPYC).", "r²SCAN single point with electric field gradients (6 atoms, 1,320 k-points): 40 s on 4 vCPUs (AMD EPYC).", "Together these used 9.1 vCPU-minutes."]}}